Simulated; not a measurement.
{"formula": "PbO", "space_group": "Pbcm", "property": "point defect", "of": {"defect": "interstitial O"}, "method": {"name": "r²SCAN+rVV10 supercell at one k-point, searched from several starting structures in PBEsol, corrected for its size, and set against HSE06's band edges", "program": "VASP 6.6.1, with our DFT code for the band edges and the permittivity, and pydefect 0.10.1 for the correction", "known_error": "This sort of defect wasn't checked systematically, but donors' levels deeper than 0.1 eV were 0.4 eV from measured ones on average, and anion vacancies' 0.6 eV; formation energies were 0.5 eV off for Schottky and Frenkel pairs, nearly all in halides, and a like calculation of neutral oxygen vacancies was 0.8 eV off."}, "notes": ["Charges from +2 to −2 were calculated, in a supercell of 64 atoms whose images lie 11.1 Å apart. There, at one mean-value k-point, away from Γ, VASP relaxed 18 defect structures with PBEsol, and then, with r²SCAN+rVV10, the best at each charge that the defect held. A relaxation stops, often at its first step in the second functional, once it is predicted to gain under 4 meV more in the first or 8 meV in the second, and that gain is counted. One that runs out of steps may have up to 50 meV left. The size correction (after Kumagai and Oba) uses a static permittivity of 9 to over 200 by axis.", "Only the nearest neighbours are listed, so longer bonds may be left out. In such a compound of Pb, HSE06's gap may be too wide as well as too narrow, and the levels' depths err with it. The edges' error also passes into the formation energies of charged states, and of those with a shallow or localised carrier.", "The remaining notes are on the crystal's structure and ground state.", "The crystal's relaxation began in space group Pca2_1 with 8 atoms in the primitive cell, and ended within 0.03 Å of the higher symmetry of space group Pbcm.", "The gap in r²SCAN+rVV10 is typically 20 to 30% too narrow, by our tests.", "With spin–orbit coupling a gap in r²SCAN+rVV10 is usually too narrow, so it needn't be nearer the real one than the gap without."], "structure": {"cell": {"a": 5.93, "b": 5.508, "c": 4.706}, "sites": [["Pb", "4d", 0.2298, 0.0109, 0.25], ["O", "4d", 0.1329, 0.407, 0.25]], "relaxed_in": "r²SCAN+rVV10", "starting_structure": "a calculated one from the Materials Project"}, "values": {"host_band_gap_eV": 2.96, "stable_charges": [2, 0, -2], "transition_levels": [{"charges": "+2/0", "above_valence_band_eV": 0.65, "below_conduction_band_eV": 2.31}, {"charges": "0/-2", "above_valence_band_eV": 1.77, "below_conduction_band_eV": 1.19}], "formation_energy_with_fermi_level_at_valence_band_top_eV": {"+2": 0.0, "+1": 0.82, "0": 1.29, "-2": 4.83}, "formation_energy_with_fermi_level_in_mid_gap_eV": 1.29, "growth_for_these_energies": {"favours_the_defect": "most", "chemical_potentials_from_elements_at_0_K_eV": {"O": -1.1}, "in_equilibrium_with": ["O₂ gas at 1000 K and 1 bar"]}, "opposite_growth": {"chemical_potentials_from_elements_at_0_K_eV": {"O": -2.53}, "in_equilibrium_with": ["elemental Pb"], "adds_to_formation_energy_eV": 1.43}}, "ground_state": {"method": "r²SCAN+rVV10", "program": "our DFT code", "energy_above_hull_meV_per_atom": 0, "magnetic_order": "none"}, "notes_on_the_results": {"notes": ["Aligned by the mean electrostatic potential, HSE06's valence-band top lies 0.39 eV below r²SCAN+rVV10's, and its conduction-band bottom 0.15 eV above r²SCAN+rVV10's, whose gap is 2.42 eV with the supercell's settings. These values leave out spin–orbit coupling, which narrows the ground state's gap by 0.12 eV. Unless it is said below, a deep level stays put while those edges move, so its depth changes by that edge's shift.", "The level (+2/0) takes more than one electron at once (negative U), and there the charge +1 lies 0.17 eV higher. The level (0/−2) takes more than one electron at once (negative U), and there the charge −1 lies 0.18 eV higher with its hole self-trapped (and its self-interaction taken out).", "At a charge of −2, it has 4 Pb at 2.34 Å and 2 O at 2.80 Å. At a charge of 0, it has 1 Pb at 2.02 Å. At a charge of +2, it has 2 Pb at 2.18 Å.", "From its element at 0 K, whatever else that would form, it costs 1.10 eV less.", "The following capture's numbers are only for information, and aren't settled, since one of its two states is never stable. At a charge of −1 the defect can capture an electron from the conduction-band bottom, which frees 1.37 eV. The atoms then move, by 3.8 amu^½ Å in mass-weighted distance, and give 0.77 eV to phonons, so the emission peaks at 0.60 eV. Of that relaxation, 0.25 eV is the correction for the cell's size, mostly for the ions' polarisation beyond it. The motion and its forces are only those within the cell. By the forces that set off that motion, the phonons' mean energy is 47 meV, and so the Huang–Rhys factor is 16. That makes the band 0.45 eV wide at half its height in the cold, and 0.53 eV at 300 K. The two states' parabolas cross 0.12 eV up, which is the classical barrier to capture without light. Any error in HSE06's gap passes into these energies. This capture is at the level (−1/−2), 1.59 eV above the valence-band top and 1.37 eV below the conduction-band bottom. That isn't among the levels above, since the state at a charge of −1 misses being stable by 0.18 eV where it comes nearest. In that state the hole traps itself. 31% of its orbital is on one O, with 23% on one Pb and 19% in all on two more O nearby. The first O's 4 bonds to Pb, of 2.34 Å, change by between −0.16 and +0.16 Å. The O moves 0.24 Å relative to those neighbours.", "With the Fermi level at the valence-band top, the formation energy is 3.25 eV at a charge of −1. By these runs that charge is never stable.", "O₂ is taken as no richer than at 1000 K and 1 bar, and all else is at 0 K. With the Fermi level less than 0.54 eV below the conduction-band bottom its energy is below zero, so it would form until it had pushed the Fermi level back."]}, "run_times": {"this_property": ["Our DFT code, r²SCAN single point, 2 runs (8 atoms): 5 s (72 k-points) and 8 s (240 k-points) on 4 vCPUs (AMD EPYC 9R45).", "Our DFT code, r²SCAN single point with band energies, 4 runs (8 atoms): from 6 s (72 k-points, bands at 15 k-points) to 11 s (72 k-points, bands at 91 k-points) on 4 vCPUs, summing to 37 s.", "Our DFT code, r²SCAN single point with band energies (8 atoms, 72 k-points, bands at 49 k-points): 4 s on 16 vCPUs (AMD EPYC).", "Our DFT code, HSE06 single point with band energies (8 atoms, 64 k-points, bands at 5 k-points): 53 s on 16 vCPUs (AMD EPYC).", "Our DFT code, r²SCAN DFPT Γ-point phonons, permittivity and Born charges with their ground state (8 atoms, 96 k-points, further k-points of its own for the field's response): 1.8 min on 4 vCPUs (Intel Xeon Platinum 8375C).", "Our DFT code, r²SCAN DFPT Γ-point phonons with their ground state (8 atoms, 384 k-points): 72 s on 4 vCPUs (AMD EPYC 9R45).", "pydefect, finite-size charge corrections, 24 runs: 2 to 12 s each on 4 vCPUs, summing to 1.7 min.", "Its runs, timed or not, include those on the perfect crystal, and any on an element, but not those behind its hull of competing phases."]}}